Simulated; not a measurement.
{"formula": "Ce3BeCrS7", "space_group": "P6_3", "property": "electric field gradients and quadrupole couplings", "method": {"name": "r²SCAN", "program": "dft", "known_error": "In our tests on 74 crystals, none a known magnet or with a U, 83 quadrupole couplings lay typically 10% from the measured ones, but small ones can be far off, and in four salts with nearly degenerate d orbitals Fe's Mössbauer splittings were mostly 1.6 to 3 times too large."}, "notes": ["The gradients are for atoms at rest. Vzz is the tensor's principal value of largest size. A coupling is the size of eQVzz/h, for the isotope's tabulated quadrupole moment Q (Stone, IAEA, INDC(NDS)-0833, 2021). A site's number counts its element's sites in the structure's order.", "Spin–orbit coupling is left out, which can move the gradients at and beside Ce. In our tests it moved some heavy elements' by next to nothing, and Bi's in Bi₂Se₃ by over half.", "The remaining notes are on the crystal's structure and ground state.", "r²SCAN leaves the 4f electron of trivalent Ce at the Fermi level, which can make an insulator a metal. A partly filled 4f shell has several states in r²SCAN, and a calculation can end in one that is up to 0.1 eV per atom above the lowest.", "Beside the open 4f shell of trivalent Ce, Eu or Yb, the gap in r²SCAN usually opens at the 4f levels, and was 4 to 8 times too narrow in our tests on five oxides.", "r²SCAN can choose the wrong magnetic order, or give one to a crystal that really has none."], "caution": "The crystal's structure or ground state is in some doubt; see the notes after the results.", "structure": {"cell": {"a": 10.032, "c": 5.989}, "sites": [["Ce", "6c", 0.1442, 0.3905, 0], ["Be", "2b", "1/3", "2/3", 0.4126], ["Cr", "2a", 0, 0, 0.309], ["S", "2b", "1/3", "2/3", 0.7639], ["S", "6c", 0.0829, 0.2185, 0.5622], ["S", "6c", 0.1093, 0.5889, 0.2836]], "relaxed_in": "r²SCAN", "starting_structure": "a calculated one from the Materials Project"}, "values": {"sites": {"Ce": {"Vzz_1e21_V_per_m2": null}, "Be": {"Vzz_1e21_V_per_m2": 0.06, "asymmetry": 0.0, "isotope": "9Be", "quadrupole_coupling_size_MHz": 0.077, "highest_NQR_line_MHz": 0.039}, "Cr": {"Vzz_1e21_V_per_m2": -0.82, "asymmetry": 0.0, "isotope": "53Cr", "quadrupole_coupling_size_MHz": 2.97, "highest_NQR_line_MHz": 1.49}, "S1": {"Vzz_1e21_V_per_m2": 2.05, "asymmetry": 0.0, "Vzz_axis": "along c (towards a neighbouring Be)", "isotope": "33S", "quadrupole_coupling_size_MHz": 3.44, "highest_NQR_line_MHz": 1.72}, "S2": {"Vzz_1e21_V_per_m2": -4.57, "asymmetry": 0.11, "Vzz_axis": "at right angles to c", "isotope": "33S", "quadrupole_coupling_size_MHz": 7.67, "highest_NQR_line_MHz": 3.84}, "S3": {"Vzz_1e21_V_per_m2": 2.21, "asymmetry": 0.46, "Vzz_axis": "at right angles to c", "isotope": "33S", "quadrupole_coupling_size_MHz": 3.72, "highest_NQR_line_MHz": 1.92}}}, "ground_state": {"method": "r²SCAN", "program": "dft", "energy_above_hull_meV_per_atom": 23, "magnetic_order": "ferrimagnetic", "kind_of_order_is_decided_in_this_method": false}, "notes_on_the_results": {"notes": ["In 10²¹ V/m², Vzz comes out as +10.2 (asymmetry 0.72) at Ce. That isn't given as a value, since the f shell may be partly filled, and this calculation can't be relied on for which of its orbitals are filled.", "By Löwdin's projections, S1's p orbital along the axis of Vzz holds 1.48 electrons, and the two across it 1.58 each on average; S2's p orbital along the axis of Vzz holds 1.63 electrons, and the two across it 1.55 each on average; S3's p orbital along the axis of Vzz holds 1.52 electrons, and the two across it 1.57 each on average. These counts move charge from anions to cations, so they compare only between sites with like neighbours, and to about 0.03 electron. In our tests an imbalance of under 0.2 electron followed the gradient poorly.", "The gradients are those of the magnetic state, whose order, uneven filling of the orbitals or slight distortion can give a site a gradient or an asymmetry that the structure's symmetry forbids. Where it makes a site's atoms differ, the largest is given. Vzz runs from +9.7 to +10.2 at Ce and from −0.82 to −0.78 at Cr. An NQR line leaves out the hyperfine field of that order, which would split it.", "The remaining notes are on the crystal's structure and ground state.", "The magnetic order is undecided, since the lowest states are too close to rank with confidence.", "In its magnetic order, a distortion shifts atoms by up to 0.01 Å, which is averaged out in the structure that is given."]}, "run_times": {"this_property": ["r²SCAN single point with electric field gradients (24 atoms, 112 k-points, spin-polarised): 12 min on 16 vCPUs (AMD EPYC).", "r²SCAN single point (24 atoms, 112 k-points, spin-polarised): 11 min on 16 vCPUs (AMD EPYC).", "Together these used 6.0 vCPU-hours."]}}